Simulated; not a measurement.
{"formula": "HgIn2S4", "space_group": "Fd-3m", "property": "relaxed structure and ground state", "method": {"name": "PBE", "program": "dft", "in_general": "The crystal is relaxed with density functional theory in a plane-wave PAW code, using PBE, a GGA functional, with spin. DFT starts from a learned potential's guess (PET-MAD or PET-OMat) where that lies near the starting structure, and from the starting structure too where the guess goes far. A few collinear magnetic orders are tried wherever a moment survives, and the relaxation keeps the starting symmetry unless such an order lowers it. All this is at 0 K, for perfectly ordered crystals, without zero-point energy, spin–orbit coupling, a Hubbard U or long-range dispersion forces."}, "structure": {"origin_choice": 2, "cell": {"a": 11.05}, "sites": [["Hg", "8a", 0.125, 0.125, 0.125], ["In", "16d", 0.5, 0.5, 0.5], ["S", "32e", 0.2603, 0.2603, 0.2603]], "relaxed_in": "PBE", "starting_structure": "a measured one from the Crystallography Open Database", "before_relaxation": {"space_group": "Fd-3m", "origin_choice": 2, "cell": {"a": 10.812}, "sites": [["Hg", "8a", 0.125, 0.125, 0.125], ["In", "16d", 0.5, 0.5, 0.5], ["S", "32e", 0.263, 0.263, 0.263]]}}, "values": {"volume_Å3_per_atom": 24.1, "density_g_per_cm3": 5.5, "formation_energy_eV_per_atom": -0.468, "band_gap_eV": 0.32, "least_direct_gap_eV": 0.54, "magnetic_order": "none"}, "measured": ["Measured at an unlisted temperature: a = 10.812 Å (Hahn and Klingler, Zeitschrift für anorganische und allgemeine Chemie, 1950; COD 9012324). The relaxed volume is 6.8% larger. In the measured cell, the relaxed fractional coordinates put every atom within 0.06 Å of its measured place."], "notes_on_the_results": {"notes": ["Relaxed HgIn₂S₄: space group Fd-3m, 14 atoms in the primitive cell, 24.10 Å³ per atom, 5.50 g/cm³", "Neighbours: Hg has 4 S at 2.59 Å [HgS₄ tetrahedron]. In has 6 S at 2.65 Å [InS₆ octahedron, angles 85 to 95°]. S has 1 Hg at 2.59 Å and 3 In at 2.65 Å. The shortest In–In distance is 3.91 Å.", "Formation energy: −0.468 eV per atom, from bcc Hg (space group Im-3m; PBE puts this form 12 meV per atom lower than α-Hg), tetragonal In (space group I4/mmm) and orthorhombic S₈ (space group Fddd).", "Magnetism: no moments survive from a start with parallel spins.", "Band gap (PBE): 0.32 eV, indirect, from a point near k = (0.57, 0.57, 0) to Γ. The least direct gap is 0.54 eV, at Γ. Here k is in the reciprocal axes of the conventional cell."]}, "run_times": {"this_calculation": ["PBE single point, 5 runs (14 atoms): from 7 s (4×4×4 k-mesh, light settings) to 10 s (4×4×4 k-mesh, spin-polarised, light settings) on 4 vCPUs (Intel Xeon), summing to 42 s.", "PBE relaxation (14 atoms, 4×4×4 k-mesh, 5 steps): 11 s on 4 vCPUs (Intel Xeon).", "PBE single point with band energies, 2 runs (14 atoms, 4×4×4 k-mesh): 9 s (bands at 9 k-points) and 15 s (bands at 33 k-points) on 4 vCPUs (Intel Xeon).", "Together these used 5.1 vCPU-minutes."]}}